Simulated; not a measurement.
{"formula": "Sr(BF4)Br", "space_group": "Pmn2_1", "property": "Bader charges", "method": {"name": "r²SCAN, with Bader's analysis of the density", "program": "our DFT code", "known_error": "In our tests on over 100 crystals, our DFT code's and VASP's mean charges of an element differed by 0.01 e in the median, and by about 0.3 e at most, in perchlorates, where our DFT code's match a calculation with all the electrons."}, "notes": ["A Bader charge is not an oxidation state: in a salt it's usually smaller, and in an alloy it also counts how the atoms share the space.", "Our own script averages the atoms' charges, and gives any maximum of the density on a bond between two like atoms of a non-metal or metalloid to those atoms.", "The remaining notes are on the crystal's structure and ground state.", "The gap of a halide in r²SCAN is typically 25 to 35% too narrow, by our tests."], "caution": "The crystal's structure or ground state is in some doubt; see the notes after the results.", "structure": {"cell": {"a": 5.248, "b": 9.154, "c": 4.51}, "sites": [["Sr", "2a", 0, 0.212, 0], ["B", "2a", 0, 0.626, -0.0702], ["Br", "2a", 0, 0.9691, 0.5042], ["F", "2a", 0, 0.4829, 0.0365], ["F", "2a", 0, 0.6284, 0.6218], ["F", "4b", 0.222, 0.6985, 0.0305]], "relaxed_in": "r²SCAN", "starting_structure": "a calculated one, made by putting other elements into a structure from the Materials Project or the Crystallography Open Database and relaxing it with the learned potential PET-OMat"}, "values": {"mean_charges_e": {"Sr": 1.71, "B": 2.52, "Br": -0.77, "F": -0.86}, "mean_basin_volumes_Å3": {"Sr": 17.8, "B": 1.0, "Br": 32.7, "F": 14.2}}, "ground_state": {"method": "r²SCAN", "program": "our DFT code", "energy_above_hull_meV_per_atom": 14, "magnetic_order": "none"}, "notes_on_the_results": {"notes": ["The remaining notes are on the crystal's structure and ground state.", "The crystal's relaxation moved far from the starting structure."]}, "run_times": {"this_property": ["Our DFT code, r²SCAN single point with Bader charges (14 atoms, 180 k-points): 40 s on 4 vCPUs (Intel Xeon)."]}}